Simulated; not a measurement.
{"formula": "Ca5Ag2Au2", "space_group": "Cmce", "property": "relaxed structure and formation energy", "method": {"name": "r²SCAN", "program": "dft", "known_error": "On alloys and other crystals with few anions or none in our tests, it missed measured formation enthalpies by 0.05 eV per atom and volumes by 1.5% on average. Its competing phases and elements may have used any of our builds. Put on one zero, their energies agreed within 0.13 meV per atom in nine of ten, but about one magnetic run in fifty ended in another state."}, "notes": ["A learned potential took the relaxation's first steps, and DFT finished it. No distortion of lower symmetry was looked for, except any that an order of spins or orbitals brings, so the crystal may be unstable against one.", "The values with spin–orbit coupling rest on a further run, with no atom moved. All the others leave it out.", "The hull is built from a list of measured and predicted phases of these elements, in the same method. Most of those were relaxed by a learned potential and then loosely by DFT, which in a few left the potential's cell as it was.", "In our tests the cohesive energies of 22 transition metals missed by 0.4 eV per atom on average, and a compound carries its elements' errors in proportion.", "The states at the Fermi level are averaged over about 0.1 eV.", "A label such as Ca1 counts that element's sites, in the structure's order.", "The formation energy is relative to fcc Ca, fcc Ag and fcc Au.", "Our list of phases has no other structure of this formula, so none was compared."], "structure": {"cell": {"a": 15.616, "b": 7.862, "c": 7.994}, "sites": [["Ca", "4a", 0, 0, 0], ["Ca", "16g", 0.1349, 0.1723, 0.3305], ["Ag", "8d", 0.2064, 0, 0], ["Au", "8f", 0, 0.1274, 0.6282]], "relaxed_in": "r²SCAN", "before_relaxation": {"source": "a calculated one from the Alexandria database", "space_group": "Cmce", "cell": {"a": 15.643, "b": 7.958, "c": 8.05}, "sites": [["Ca", "4a", 0, 0, 0], ["Ca", "16g", 0.1345, 0.1716, 0.3313], ["Ag", "8d", 0.2061, 0, 0], ["Au", "8f", 0, 0.1289, 0.6295]]}}, "values": {"formation_energy_eV_per_atom": -0.509, "energy_above_hull_meV_per_atom": 42, "cohesive_energy_eV_per_atom": 3.06, "band_gap_eV": 0.0, "states_at_fermi_level_per_eV_per_atom": 0.52, "unenhanced_sommerfeld_coefficient_mJ_per_K2_per_mol_of_atoms": 1.23, "density_g_per_cm3": 5.48, "volume_Å3_per_atom": 27.26, "magnetic_order": "none", "formation_energy_with_spin_orbit_eV_per_atom": -0.516, "band_gap_with_spin_orbit_eV": 0.0, "states_at_fermi_level_with_spin_orbit_per_eV_per_atom": 0.53, "dimensions_of_bonding": 3, "is_polar": false, "nearest_neighbours_Å": {"Au–Au": 2.87, "Ca–Au": 3.09, "Ca–Ag": 3.12}, "neighbours": {"Ca1": "4 Au (2 at 3.10 and 2 at 3.14 Å), 2 Ag at 3.22 Å and 8 Ca (4 at 3.59 and 4 at 3.64 Å)", "Ca2": "3 Au (1 at 3.09, 1 at 3.18 and 1 at 3.20 Å), 3 Ag (1 at 3.12, 1 at 3.13 and 1 at 3.17 Å) and 4 Ca at 3.59 to 3.83 Å", "Ag": "7 Ca at 3.12 to 3.22 Å", "Au": "1 Au at 2.87 Å and 8 Ca at 3.09 to 3.20 Å"}, "lowest_mixture_of_other_formulas": [{"formula": "Ca3Au2", "space_group": "R-3", "share_of_atoms": 0.556, "formation_energy_eV_per_atom": -0.747, "structure_is_by_analogy": true}, {"formula": "CaAg", "space_group": "Cmcm", "share_of_atoms": 0.444, "formation_energy_eV_per_atom": -0.306, "structure_is_from": "the Materials Project"}], "energy_above_that_mixture_meV_per_atom": 42}, "notes_on_the_results": {"notes": ["No lower state came from starting with parallel or opposed spins."]}, "run_times": {"relaxation_and_ground_state": ["The learned potential PET-MAD, first guess at the structure, which DFT may not use (18 atoms): 11 s on 4 vCPUs (AMD EPYC).", "r²SCAN single point, 2 runs (18 atoms): 12 s (90 k-points, light settings) and 15 s (16 k-points, spin-polarised) on 4 vCPUs (AMD EPYC).", "r²SCAN single point, 9 runs (18 atoms): from 15 s (200 k-points) to 47 s (90 k-points, spin-polarised, light settings) on 16 vCPUs, summing to 3.4 min.", "r²SCAN relaxation (18 atoms, 90 k-points, 5 steps): 22 s on 16 vCPUs (AMD EPYC).", "r²SCAN single point with band energies (18 atoms, 90 k-points, bands at 122 k-points): 26 s on 16 vCPUs (AMD EPYC).", "r²SCAN single point with density of states (18 atoms, 36 k-points, 288-point k-mesh for the density of states): 16 s on 16 vCPUs (AMD EPYC).", "r²SCAN+SOC single point with density of states (18 atoms, 36 k-points, 288-point k-mesh for the density of states): 65 s on 16 vCPUs (AMD EPYC).", "Together these used 92 vCPU-minutes."]}}